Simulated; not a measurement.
{"film": "Cu", "face": "Cu(111)", "precursor": "[Cu(iPr-amd)]2", "co_reactants": ["CH3CH2I", "H2"], "abbreviations": {"HiPr-amd": "N,N'-diisopropylacetamidine, C8H18N2", "iPr-amd": "N,N'-diisopropylacetamidinate, C8H17N2"}, "about": "A calculated cycle of thermal atomic layer deposition (ALD), in growth on one face of the film itself, so it says nothing of nucleation on another material. Its values are calculated, and use a measurement only where they say so. The precursor and the process may never have been tried, and volatility wasn't calculated. * marks an adsorbed species, (g) a gas and (s) a solid. Formulas show which atoms are joined, and no multiple bonds.", "caveat": "In rev-vdW-DF2's tests of this slab with Cl, CO and an adatom, a finer k-mesh than the energies' moved an energy of adsorption by up to 0.02 eV (1.4%), a wider cell (where the site was the same) by 0.03 eV (2.2%), and more held layers by 0.04 eV (3.0%), where the percentages are of those energies' mean size.", "series": ["Thermal ALD on Cu(111) with CH3CH2I and then H2, in which the metal's precursor changes", "Thermal ALD on Cu(111) from [Cu(iPr-amd)]2, in which the co-reactant changes", "Thermal ALD from [Cu(iPr-amd)]2 and CH3CH2I and then H2, in which the film or its face changes"], "conditions": "[Cu(iPr-amd)]2 at 10 Pa for 2 s, then CH3CH2I at 100 Pa for 10 s, then H2 at 100 Pa for 10 s, each followed by 5 s in vacuum. Single Cu(iPr-amd) units are in equilibrium with larger molecules, which are taken to land as such units with no barrier.", "method": {"slab": "The slab was cut from the crystal at rev-vdW-DF2's lattice (a = 3.608 Å), and is 6.2 Å thick, with its lowest 50% of atoms held.", "dft": "Plane-wave PAW DFT in our DFT code. Each adsorbed fragment and each step was calculated alone on a slab about 11 to 14 Å wide. Learned potentials proposed poses and paths, and rev-vdW-DF2 gave the structures and the adsorbates' harmonic vibrations. r²SCAN+rVV10, optB88-vdW and RPBE are single points on those. optB88-vdW is close kin to rev-vdW-DF2, so their agreement shows little. RPBE has no dispersion, and can leave a molecule unbound on those structures, which acts as a false barrier to its landing, so its kinetics means little for bulky precursors.", "network": "The steps were listed by rule: the loss of each ligand, the scissions of small fragments, chosen transfers of H and of ligands, and the ways to volatile products. A step outside that list may be faster. A metal complex or silane that any of our cycles doses is taken only in the pose in which it lands, even where a step makes it on the face. Some have a form that is lower by 0.2 to about 2 eV, so such a step can be far too slow. A larger ligand breaks down only by the one or two routes that a rough search with the learned potential PET-MAD found easiest, and takes H in one order. That choice matters: for one Ru precursor, adding other cycles' carbon fragments cut the growth 7 to 600 times, and the precursor's own deposition thousands of times.", "rates": "Harmonic transition-state theory, on the adsorbates' own modes less a saddle's lowest, with those under 50 cm⁻¹ raised to that, and ideal gases with their full entropy. There's no tunnelling, and equivalent paths count once. Diffusion and a molecule's landing in its adsorbed state are assumed to have no barrier. An atom joins or leaves a solid, with no barrier, as a bare adatom. On a flat face a lone one usually lies well above the solid, so the last ligand may leave more easily at a real step or island. A metal atom can also do so with one of the face's O, as at a kink, and in a further run with one halogen. Either can give etching, which may or may not be real. Where DFT's layers of a compound film's own elements, or of Al or Zn, gather into islands, atoms also pass straight between those and the solids, which can speed etching as well as growth, though a step's values are a lone adatom's. Other atoms first have to leave theirs.", "simulation": "Our own mean-field rate equations, with 15 sites a nm² and nothing fitted to measurements, ran from the clean face for up to 100 cycles. Residues can go on building up for thousands, so even a growth that isn't marked as still changing may later fall, or stop. By-products never return, one with a metal, Si or B but no C or H leaves no faster than its vapour pressure in that functional allows (where it isn't also a reactant, and the calculated solids and 100 Pa of O2 can make it up; RPBE's is often many powers of ten above the others', and can give false etching), and the face keeps its structure. In a cycle, residues stay on top and block the face, and a solid that their chemical potentials favour is only noted. The precursor was also run by itself, on the steps that all its cycles on this face share, and once more with its metal's carbides, nitrides, oxides and phosphides free to grow and one atomic layer of the film within reach. Any carbon of its own can also become graphite, with no barrier, in a third such run, and in no other. In those three its own O, and its N except on a nitride, are crowded as its other fragments are. No other solid has a surface of its own, so the model can miss the growth of an oxide that ends a real window. The cycles ended sooner only where they repeated exactly, or were very slow to integrate. Any others are marked as still changing if their deposit varied by over 5% plus 0.005 atoms a nm² in the last 30, unless they swing. A swing's mean can depend on the time steps. Bare foreign adatoms that are under 1e-20 a site name no solid, unless the face also holds islands of them, or bare carbon chains.", "crowding": "A fragment's binding weakens as in DFT's layers of it, or of one with the same two or more atoms other than H, and steeply beyond the densest, which a small cell can make too sharp for a large ligand. Any other, and NH3, is raised by the layer's spreading pressure times its van der Waals footprint, and if it's volatile by at most its binding. Any attraction in DFT's layers is left out, unless single atoms gather into islands. A gas with a calculated vapour pressure counts as volatile above 1e-4 Pa, a sharp switch that can itself start or stop the growth. Only this cycle's own layers lend their curves, so another cycle on this face may crowd the same fragment differently. A molecule that may lie on top of the layer takes almost no room, so one that evaporates slowly can pile up past a layer. A metal complex's saddle is raised as its reactants are, and any other by the mean of its two sides. There are no hydrogen bonds between unlike species, so NH3 and H2O are hindered too much. In 5678 of our rev-vdW-DF2 calculations of a fragment or a saddle in a layer of another, made after this rule was chosen, the mean rise was 0.52 eV, and 0.80 eV by this rule, whose mean error was 0.50 eV (77% of the rises' mean size). 40% of those layers were of O, CO, Cl or F, and 75% on pure metals. A full layer can jam, since a step's products need their whole size in it, which can give a false lack of growth. Growth can be very sensitive to those sizes: making one residue 7% smaller cut one cycle's a hundredfold, and giving fragments that differ only in H their own sizes, in place of one, moved some onsets by over 200 K, in several functionals alike. The model also assumes that H crowds only H, that bare metal atoms crowd only each other, that a co-reactant's own O, N, halogen, Si, B, Al or Zn species crowd only each other (but for O beside a halide or oxide precursor), and that all the rest crowd each other. In DFT's layers those groups do crowd each other. The assumption stands in for a real layer's defects and for reactions on top of it, so the groups' amounts can add up to more than a real face holds. One further run has a single group. Where a layer was calculated in two cells, and its lone fragment binds more strongly in the wider one than in the narrower, that gain is left out, as is any smaller repulsion."}, "checks_against_measurements": ["This model missed our pass mark against published processes (70% of each outcome right, and temperatures within 50 K, better than guessing their median and 75% in order). So did an earlier version, whose cases guided its changes. It ran at its own doses, on flat faces, and is fitted to no case, but wasn't built blind to any. Growth counted, self-limited or not, at any temperature that the paper tried, unless one foreign solid stayed favoured. The figures are rev-vdW-DF2's. Its new cases are too few for a pass. Of 6 processes that grew the metal, it grew it in 3, but all of those are just old cases with one more dose. In 6 that grew an oxide or a nitride, it grew no metal, but nothing else either. For 7 precursors, its temperatures of decomposition were a mean 219 K from the published ones (42% of the absolute temperature; +162 K with its sign), or 120 K (23%; +40 K) if their carbon can become graphite, against 85 K for guessing their median. Many of the published ones are only upper bounds, and one is disputed. On the old cases, which are no test of the changes, it grew the metal in 19 of the 24 that did (RPBE in 4, and rev-vdW-DF2 in 2 if every adsorbate crowds every other), and wrongly in 3 of the 11 that didn't. It was off by 78 K (16%; +58 K) in 18 lowest reported temperatures of growth, against 47 K for guessing, and by 267 K (50%; +255 K) in 8 of decomposition, or 126 K (24%; +37 K) with graphite, against 86 K. Temperatures outside 50 to 650 °C count as those ends, and without graphite 9 of the 15 precursors didn't decompose below 650 °C. Most of the processes that grew the metal burn the ligands of Ru, Rh or Ir, and none confirms the model's growth from a chloride, or of a silicide or an aluminide.", "The model also missed our pass mark on published processes for Co, Cu, Ni, Pt, W and four nitrides, with no silicide or aluminide among them. They were listed beforehand, but the model was then changed after runs on closely related cycles, and a few weren't calculated. In rev-vdW-DF2 it grew the metal in 13 of 15 that did (7 if every adsorbate crowds every other, and 4 in RPBE), though two of those were only a Cu precursor's own decomposition. The count stayed at 13 until more of nitrogen's steps were added, which made it 14, but that came after these results had been seen, so the gain is no test. It grew the metal in just 2 of 12 more that had been set aside as poorer tests. It grew a conducting nitride in 2 of 10 that did, and only from 450 °C. Of 28 that gave an oxide, another nitride or nothing, it wrongly grew the conductor in 11 (4 with that crowding), and nothing in 14. With O₂ or O₃ as the only co-reactant, all 12 processes of Co, Cu, Ni and W really gave oxides, but it gave the metal in 7. It was off by a mean 122 K (23% of the absolute temperature; +89 K with its sign) in 11 lowest reported temperatures of growth, most of all on the nitrides, against 79 K for guessing their median. In 11 temperatures of decomposition, many only bounds and none on Cu or Ni, it was off by 264 K (51%; +264 K), or 135 K (26%; +84 K) with graphite, against 66 K. Those figures count as 650 °C the 2 that didn't grow below that, and the 7 that didn't decompose (1 with graphite).", "Against the tabulated enthalpies of 26 whole reactions of 12 precursors (halides, carbonyls and RuO₄), for each molecule of precursor, the mean absolute error was 1.57 eV (47% of the mean size) in rev-vdW-DF2, 1.59 (47%) in r²SCAN+rVV10, 1.94 (57%) in optB88-vdW and 1.76 (52%) in RPBE. Every one was too far uphill in every method, so the methods' spread doesn't show this error. VASP repeated three of them in all but RPBE, and was a further 0.05 to 0.36 eV uphill (2% to 13% of the error). In rev-vdW-DF2, 93 differences between them of over 0.3 eV (5.1 on average) were 15% off, and 95% had the right sign. So rev-vdW-DF2 missed our pass mark (0.5 eV and 15%). For 3 that burn two precursors' ligands, the mean absolute error was 5.53 eV (8.9% of the mean size) in rev-vdW-DF2, 4.46 (7.1%) in r²SCAN+rVV10, 5.67 (9.1%) in optB88-vdW and 4.88 (7.8%) in RPBE. So rev-vdW-DF2 missed our pass mark (the same).", "Against 15 barriers of small molecules on Ru, Rh, Ir and NiAl, derived from measurements (three are those of functionals that match molecular beams, one of them RPBE), the mean absolute error was 0.41 eV (46% of the mean size) in rev-vdW-DF2, 0.50 (55%) in r²SCAN+rVV10, 0.35 (39%) in optB88-vdW and 0.16 (18%) in RPBE. On average rev-vdW-DF2 put the 7 from the gas 0.56 eV (77%) too low, the 5 splittings on the surface 0.29 eV (31%) too low and the 3 recombinations 0.28 eV (22%) too high. In rev-vdW-DF2, 29 differences between them of over 0.2 eV (0.87 on average) were 58% off, and 86% had the right sign. So rev-vdW-DF2 missed our pass mark (0.2 eV and 25%, with differences under 50% off and 85% right in sign). RPBE met it. Trends between faces are barely tested. No measured case had a halogen, a precursor or a large ligand, or was on Mo or a silicide.", "Against 9 binding energies of H, O and small molecules on Ru, Rh and Ir, derived from measurements, the mean absolute error was 0.33 eV (29% of the mean size) in rev-vdW-DF2, 0.49 (43%) in r²SCAN+rVV10, 0.33 (29%) in optB88-vdW and 0.29 (25%) in RPBE. In rev-vdW-DF2, all of them were too strong. RPBE's error is mostly that of NH₃ and two alkanes, which it binds too weakly or not at all. In rev-vdW-DF2, 7 differences between them of over 0.2 eV (0.61 on average) were 25% off, and 100% had the right sign. So rev-vdW-DF2 missed our pass mark (0.2 eV and 25%, with differences under 50% off and 85% right in sign). Trends between faces are barely tested. No measured case had a halogen, a precursor or a large ligand, or was on Mo or a compound."], "this_network": {"fragments": 78, "steps": {"with a saddle": 105, "with an estimated top": 5, "dropped, since a fragment of theirs falls apart by itself": 1}, "layers": 13}, "how_steps_are_given": "Each functional's list is the reaction energy and the barrier (electronic, in eV), and log10 of the rate constant per second at 200, 300 and 400 °C. All are for the bare face, and count from reactants that lie apart, so crowding changes them. A rate is the constant times each reactant's coverage, and a landing's is for one site at its dose's pressure. The bonds and the prefactor are rev-vdW-DF2's, and the prefactor goes with the electronic barrier at 300 °C. The lists of fastest steps rank only scissions, chosen transfers and desorption, and not additions or most other reverse steps, which may be faster.", "cycle": {"simulation": "rev-vdW-DF2's at 75 °C", "outcome": "growth; the deposit rises steeply with a longer dose of [Cu(iPr-amd)]2, to several layers", "its last cycle's balance for each Cu atom, to two figures, without traces but with side reactions, which an endless supply of gas can make huge": "0.5 [Cu(iPr-amd)]2(g) → Cu(s) + 0.54 HiPr-amd(g) + 0.46 CH3CH(CH3)NC(CH3)NC(CH3)CH3(g)", "route": "One closed route along that cycle's net flows, for one unit of Cu. Others run beside it, so its net reaction needn't be the balance. On balance this route takes up no CH3CH2I and H2.", "net": {"reaction": "1/2 [Cu(iPr-amd)]2(g) → Cu(s) + 1/2 HiPr-amd(g) + 1/2 CH3CH(CH3)NC(CH3)NC(CH3)CH3(g)", "electronic energy, and free energy at 200, 300 and 400 °C with each gas at 1 bar, in eV": {"rev-vdW-DF2": [-0.09, -0.66, -0.77, -0.88], "r²SCAN+rVV10": [-0.15, -0.72, -0.83, -0.95], "optB88-vdW": [-0.02, -0.59, -0.7, -0.81], "RPBE": [-0.32, -0.89, -1.0, -1.11]}, "agreement": "The functionals agree on the sign at 300 °C, where they differ by up to 0.30 eV, or 36% of its mean size.", "by_other_methods": {"about": "Enthalpy at 298 K, partly from measurement. The gases and the solid's free atoms are in each method, in Gaussians, with rev-vdW-DF2's vibrations. The atoms condense by their elements' measured enthalpies of sublimation (CRC Handbook, 2000), and a compound forms from its elements in rev-vdW-DF2. It has no spin–orbit coupling, whose lowering of a heavy atom would put deposition further downhill. No rate or simulation uses it. Against the tabulated enthalpies of 12 reductions of gaseous halides and oxides by H₂, the mean absolute error was 0.46 eV (20% of the mean size) in ωB97M-V, 0.55 (23%) in ωB97M(2) and 0.35 (15%) in CCSD(T). So ωB97M-V missed our pass mark (0.5 eV and 15%). On the 26 reactions by which the slabs' methods were checked, the mean absolute error was 0.72 eV (21% of the mean size) in ωB97M-V, 0.85 (25%) in ωB97M(2) and 0.32 (9.4%) in CCSD(T). On the 3 that burn ligands, the mean absolute error was 1.68 eV (2.7% of the mean size) in ωB97M-V, 1.68 (2.7%) in ωB97M(2) and 0.32 (2.1%) in CCSD(T) (on the 1 that gave a value). No scored case had Rh or Ir.", "enthalpy_at_25_°C_eV": {"ωB97M-V": -0.06, "ωB97M(2)": 0.32}}}, "doses": [{"dose": "[Cu(iPr-amd)]2", "sum": "1/2 [Cu(iPr-amd)]2(g) → Cu(s) + 1/2 HiPr-amd(g) + 1/2 CH3CH(CH3)NC(CH3)NC(CH3)CH3(g)", "steps": [{"step": "[Cu(iPr-amd)]2(g) → 2 Cu(iPr-amd)*", "times": "1/2", "rev-vdW-DF2": [-1.48, 0.0, 3.6, 3.6, 3.5], "r²SCAN+rVV10": [-2.2, 0.0, 3.6, 3.6, 3.5], "optB88-vdW": [-1.76, 0.0, 3.6, 3.6, 3.5], "RPBE": [1.19, 1.19, -14.8, -12.5, -10.8]}, {"step": "Cu(iPr-amd)* → Cu* + iPr-amd*", "rev-vdW-DF2": [0.18, 0.39, 8.2, 8.9, 9.4], "r²SCAN+rVV10": [0.2, 0.37, 8.4, 9.0, 9.5], "optB88-vdW": [0.2, 0.4, 8.0, 8.8, 9.3], "RPBE": [0.36, 0.73, 4.5, 5.8, 6.8], "bonds_at_the_saddle": "Cu–N 3.59 Å", "log10_prefactor": 12.3}, {"step": "iPr-amd* → CH3CH(CH3)NC(CH3)NC(CH3)CH3* + H*", "times": "1/2", "rev-vdW-DF2": [0.65, 1.07, 3.3, 5.0, 6.3], "r²SCAN+rVV10": [0.49, 1.08, 3.2, 5.0, 6.2], "optB88-vdW": [0.74, 1.12, 2.8, 4.6, 5.9], "RPBE": [0.98, 1.2, 2.0, 3.9, 5.3], "bonds_at_the_saddle": "C–H 1.86 Å", "log10_prefactor": 14.5}, {"step": "iPr-amd* + H* → HiPr-amd*", "times": "1/2", "rev-vdW-DF2": [-0.19, 0.75, 5.6, 7.0, 8.0], "r²SCAN+rVV10": [0.04, 0.89, 4.2, 5.8, 7.0], "optB88-vdW": [-0.23, 0.8, 5.2, 6.6, 7.7], "RPBE": [-0.55, 0.78, 5.4, 6.8, 7.8], "bonds_at_the_saddle": "N–H 1.54 Å", "log10_prefactor": 13.6}, {"step": "HiPr-amd* → HiPr-amd(g)", "times": "1/2", "rev-vdW-DF2": [1.07, 1.07, 7.7, 9.5, 10.8], "r²SCAN+rVV10": [1.36, 1.36, 4.6, 6.9, 8.6], "optB88-vdW": [1.24, 1.24, 5.8, 8.0, 9.5], "RPBE": [-0.47, 0.0, 13.0, 13.1, 13.1], "log10_prefactor": 18.9}, {"step": "CH3CH(CH3)NC(CH3)NC(CH3)CH3* → CH3CH(CH3)NC(CH3)NC(CH3)CH3(g)", "times": "1/2", "rev-vdW-DF2": [1.03, 1.03, 9.4, 11.2, 12.4], "r²SCAN+rVV10": [1.54, 1.54, 3.9, 6.7, 8.6], "optB88-vdW": [1.11, 1.11, 8.5, 10.5, 11.8], "RPBE": [-1.11, 0.0, 13.0, 13.1, 13.1], "log10_prefactor": 20.2}, {"step": "Cu* → Cu(s)", "reaction_energy_eV": {"rev-vdW-DF2": -0.81, "r²SCAN+rVV10": -0.97, "optB88-vdW": -0.76, "RPBE": -0.7}}]}]}, "competing_reactions": {"fastest_steps_of_each_reactant_and_ligand": {"Cu(iPr-amd)*": [{"step": "Cu(iPr-amd)* → Cu* + iPr-amd*", "values": "as above"}, {"step": "Cu(iPr-amd)* → Cu(CH3CH(CH3)NC(CH3)NC(CH3)CH3)* + H*", "rev-vdW-DF2": [-0.06, 0.79, 6.9, 8.1, 8.9], "r²SCAN+rVV10": [-0.04, 0.82, 6.5, 7.8, 8.6], "optB88-vdW": [-0.01, 0.83, 6.4, 7.6, 8.5], "RPBE": [-0.53, 0.73, 7.5, 8.6, 9.3], "bonds_at_the_saddle": "C–H 1.62 Å", "log10_prefactor": 15.0}, {"step": "Cu(iPr-amd)* + H* → Cu* + HiPr-amd*", "note": "Its top is the highest of several saddles.", "rev-vdW-DF2": [-0.01, 0.77, 5.3, 6.7, 7.6], "r²SCAN+rVV10": [0.24, 0.88, 4.1, 5.6, 6.8], "optB88-vdW": [-0.03, 0.81, 4.8, 6.3, 7.3], "RPBE": [-0.19, 0.99, 2.9, 4.7, 6.0], "bonds_at_the_saddle": "Cu–N 1.99 Å, N–H 1.62 Å", "log10_prefactor": 13.4}, {"step": "Cu(iPr-amd)* → Cu(iPr-amd)(g)", "rev-vdW-DF2": [2.94, 2.94, -11.4, -6.1, -2.4], "r²SCAN+rVV10": [3.56, 3.56, -18.1, -11.6, -7.1], "optB88-vdW": [3.12, 3.12, -13.3, -7.7, -3.8], "RPBE": [1.17, 1.17, 7.4, 9.4, 10.8], "log10_prefactor": 19.7}], "CH3CH2I*": [{"step": "CH3CH2I* → C2H5* + I*", "rev-vdW-DF2": [-0.65, 10.0, 10.6, 11.1], "r²SCAN+rVV10": [-0.97, 0.17, 13.0, 13.1, 13.1], "optB88-vdW": [-0.62, 0.43, 10.3, 10.9, 11.3], "RPBE": [-0.43, 0.51, 9.5, 10.2, 10.8], "bonds_at_the_saddle": "C–I 3.60 Å", "log10_prefactor": 14.7}, {"step": "CH3CH2I* → CH3CH2I(g)", "rev-vdW-DF2": [0.67, 0.67, 9.4, 10.5, 11.2], "r²SCAN+rVV10": [0.88, 0.88, 7.2, 8.7, 9.7], "optB88-vdW": [0.72, 0.72, 8.9, 10.1, 10.9], "RPBE": [-0.15, 0.0, 13.0, 13.1, 13.1], "log10_prefactor": 16.4}, {"step": "CH3CH2I* → CH3CHI* + H*", "rev-vdW-DF2": [0.69, 1.5, -1.7, 0.8, 2.5], "r²SCAN+rVV10": [0.49, 1.41, -0.8, 1.5, 3.2], "optB88-vdW": [0.74, 1.59, -2.7, 0.0, 1.8], "RPBE": [0.98, 1.81, -5.0, -2.0, 0.2], "bonds_at_the_saddle": "C–H 1.63 Å", "log10_prefactor": 14.0}], "H2*": [{"step": "H2* → H2(g)", "rev-vdW-DF2": [0.04, 0.04, 11.2, 11.1, 11.0], "r²SCAN+rVV10": [0.05, 0.05, 11.1, 11.1, 11.0], "optB88-vdW": [0.05, 0.05, 11.1, 11.0, 11.0], "RPBE": [-0.02, 0.0, 11.9, 11.6, 11.5], "log10_prefactor": 11.4}, {"step": "H2* → 2 H*", "rev-vdW-DF2": [-0.37, 0.55, 4.8, 5.6, 6.2], "r²SCAN+rVV10": [-0.67, 0.33, 7.1, 7.5, 7.7], "optB88-vdW": [-0.27, 0.67, 3.5, 4.6, 5.3], "RPBE": [-0.19, 0.75, 2.7, 3.9, 4.7], "bonds_at_the_saddle": "H–H 1.00 Å", "log10_prefactor": 10.4}], "iPr-amd*": [{"step": "iPr-amd* → CH3CH(CH3)NC(CH3)NC(CH3)CH3* + H*", "values": "as above"}]}, "the_precursor_alone": {"about": "One dose and purge of the precursor on the clean face at 400 °C, in rev-vdW-DF2's simulation.", "gases_given_off_less_taken_up_per_nm2": {"CH3CH(CH3)NC(CH3)NC(CH3)CH3(g)": 18000, "[Cu(iPr-amd)]2(g)": -10000, "H2(g)": 7600, "HiPr-amd(g)": 2800, "CH3CN(g)": 0.072, "CH3CCH(g)": 0.026, "CH4(g)": 0.018}, "left_on_each_nm2": {}, "one_of_its_routes": "[Cu(iPr-amd)]2(g) → 2 Cu(s) + 2 CH3CH(CH3)NC(CH3)NC(CH3)CH3(g) + H2(g)", "steps": [{"step": "[Cu(iPr-amd)]2(g) → 2 Cu(iPr-amd)*", "values": "as above"}, {"step": "Cu(iPr-amd)* → Cu* + iPr-amd*", "times": "2", "values": "as above"}, {"step": "iPr-amd* → CH3CH(CH3)NC(CH3)NC(CH3)CH3* + H*", "times": "2", "values": "as above"}, {"step": "CH3CH(CH3)NC(CH3)NC(CH3)CH3* → CH3CH(CH3)NC(CH3)NC(CH3)CH3(g)", "times": "2", "values": "as above"}, {"step": "2 H* → H2*", "rev-vdW-DF2": [0.37, 0.91, 4.5, 6.2, 7.4], "r²SCAN+rVV10": [0.67, 1.01, 3.6, 5.4, 6.7], "optB88-vdW": [0.27, 0.94, 4.3, 6.0, 7.2], "RPBE": [0.19, 0.94, 4.3, 6.0, 7.2], "bonds_at_the_saddle": "H–H 1.00 Å", "log10_prefactor": 14.2}, {"step": "H2* → H2(g)", "values": "as above"}, {"step": "Cu* → Cu(s)", "times": "2", "values": "as above"}]}, "by_thermodynamics": {"about": "Each reactant's most favourable overall reaction by itself or with the film, whatever its rate, among the calculated solids and this network's gases, by rev-vdW-DF2's free energy at 300 °C.", "[Cu(iPr-amd)]2": {"reaction": "[Cu(iPr-amd)]2(g) → 2 Cu(s) + 15/2 C(s) + 2 N2(g) + 17/2 CH4(g)", "electronic energy, and free energy at 200, 300 and 400 °C with each gas at 1 bar, in eV": {"rev-vdW-DF2": [-4.0, -11.11, -12.42, -13.7], "r²SCAN+rVV10": [-4.18, -11.29, -12.59, -13.87], "optB88-vdW": [-4.13, -11.24, -12.54, -13.82], "RPBE": [-5.37, -12.48, -13.78, -15.06]}, "agreement": "The functionals agree on the sign at 300 °C, where they differ by up to 1.36 eV, or 11% of its mean size."}, "CH3CH2I": {"reaction": "Cu(s) + CH3CH2I(g) → CuI(s) + 3/4 C(s) + 5/4 CH4(g)", "electronic energy, and free energy at 200, 300 and 400 °C with each gas at 1 bar, in eV": {"rev-vdW-DF2": [-1.14, -1.24, -1.25, -1.26], "r²SCAN+rVV10": [-1.24, -1.33, -1.35, -1.36], "optB88-vdW": [-1.25, -1.35, -1.36, -1.37], "RPBE": [-0.77, -0.87, -0.88, -0.89]}, "agreement": "The functionals agree on the sign at 300 °C, where they differ by up to 0.48 eV, or 40% of its mean size."}, "H2": "none"}, "decomposition_in_the_gas": {"method": "Single points in Gaussian bases in our DFT code, on PBE0-D3(BJ) structures, for the single steps that a search with the learned potential OrbMol-v2 found likeliest. Saddles have transition-state theory's rates, and bonds that break without one a ceiling, from rejoining at every collision. The rates are for 10 Pa of the vapour in 100 Pa of N2, and are forward ones alone, so less is lost where the products rejoin. Surfaces, chains and routes of several steps aren't counted, and can be far faster. Against 5 measured rates of silanes' and aluminium alkyls' eliminations at high pressure, the rates were off by a mean factor of 18.1 in ωB97M-V, 19.8 in PBE0-D3(BJ) and 86.0 in r²SCAN-D4. As free-energy barriers, in ωB97M-V, 8 differences between them of over 0.2 eV (0.68 on average) were 29% off, and 100% had the right sign. So ωB97M-V missed our pass mark (tenfold, with differences under 50% off and 85% right in sign). No transition metal's rate was checked, nor the slowing at low pressure. These rates aren't in the simulation.", "[Cu(iPr-amd)]2": {"fastest_at_400_°C": "Cu(iPr-amd) → CuH + CH3CH(CH3)NC(CH3)NC(CH3)CH3", "doubts": ["These are the rates of the route through single Cu(iPr-amd) alone, and neither the vapour's rate nor a ceiling on it: at 300 °C it's mostly oligomers, which may decompose far faster by themselves."], "log10 of the calculated channels' forward rate per second at 200, 300 and 400 °C": {"ωB97M-V": [-9.6, -4.2, -0.9], "PBE0-D3(BJ)": [-11.1, -5.0, -1.5], "r²SCAN-D4": [-12.3, -6.6, -3.1], "ωB97M(2)": [-13.4, -6.9, -2.8]}, "notes_on_the_results": {"doubts": ["The splitting of Cu2(iPr-amd)2 isn't counted as decomposition. In ωB97M-V, under 0.1% of the formula units in 10 Pa are single Cu(iPr-amd) at 100 °C, and under 0.1% at 400 °C. The total lacks their reactions with each other, and the oligomers' own channels."]}}, "CH3CH2I": {"fastest_at_400_°C": "CH3CH2I → C2H5 + I", "log10 of a ceiling on the calculated channels' forward rate per second at 200, 300 and 400 °C": {"ωB97M-V": [-9.1, -5.1, -2.4], "PBE0-D3(BJ)": [-9.4, -5.3, -2.5], "r²SCAN-D4": [-8.0, -4.2, -1.5], "ωB97M(2)": [-10.2, -6.0, -3.1], "CCSD(T)": [-10.0, -5.8, -3.0]}}, "H2": {"fastest_at_400_°C": "H2 → 2 H", "log10 of a ceiling on the calculated channels' forward rate per second at 200, 300 and 400 °C": {"ωB97M-V": [-39.8, -31.6, -25.8], "PBE0-D3(BJ)": [-38.0, -30.1, -24.5], "r²SCAN-D4": [-39.4, -31.3, -25.6], "ωB97M(2)": [-39.8, -31.6, -25.8], "CCSD(T)": [-40.2, -31.9, -26.1]}}}}, "simulated_growth": {"about": "Simulated every 25 °C. Growth is the metal's atoms a nm² in the last cycle, and counts from 0.15. It's unlimited, as in chemical vapour deposition, if it's over 30 or if a dose of the precursor by itself still deposits over a quarter as much after 200 to 1,900 s of it, on the shared steps, which lack any traps or routes that this cycle's add. That deposit may then still be changing, by tenfold or more. What one reactant deposits otherwise is named at about that share, and etching is a net loss of the metal. Such rates assume an endless supply of gas. Self-limited growth needn't be saturated, since the cycle may clear the residues that stop a reactant by itself. A window is where growth is self-limited, the metal's share of the deposit is within 9 at.% of the film's, the precursor doesn't go on depositing with its residues, and no foreign solid is named. One is named only if it's favoured at the end of every dose (in unlimited growth, of the precursor's), among the elements and the incomplete set of compounds, nearly all binary, that were calculated. The face also has to hold over one atom a nm² of each of its foreign elements, even if only in whole ligands, so a solid may be favoured within a window too. Of several, the one that gains most for each of its atoms is named, though another may be more stable. Wherever growth passed those tests as self-limited, up to five cycles were also run with the precursor's dose 100 times as long, and likewise with that of any co-reactant with Al or Zn. The precursor's part of a deposit is its metal, and that co-reactant's is all the rest. Unless that part was then under 4.5 atoms a nm², or under 7.5 times the usual growth, whole runs followed with the dose 10 and 100 times as long, and one that swings gives its mean. A rise from one length to the next is steep if each usual dose's length adds over 0.15 atoms a nm², and over a quarter of the usual growth. Growth doesn't count as self-limited where that part passes 45 atoms a nm² (80 for the precursor on a metal, with a co-reactant of Si or B, or with one of Al or Zn where the precursor alone deposits under 0.15) with or after a steep rise, even if it then levels off. Where the hundredfold dose gave under 45, but over 13.5 and over 22.5 times the usual growth, a dose 1,000 times as long was run too, which counts only if its own rise is steep. All those runs start from the clean face, which a longer dose can poison sooner, so a rise can be missed. The amounts are given up to 400 °C, and not for the further runs. All four functionals put every checked deposition from a halide, a carbonyl or RuO4 too far uphill, by about half of its enthalpy's mean size, so a lack of growth, or etching, may be false even where they agree.", "doubt": "As the precursor lands, a ligand already lets go of much of its hold on the metal, so its binding includes that, and its first barriers aren't those of the whole molecule. Whether a search finds such a form is partly chance, and can make similar precursors' binding differ by over 2 eV. The precursor's carbon has no sink in the model's main runs, so any that stays shuts the face, and limits the growth by assumption. A lack of deposition by the precursor alone, or a window's upper end, is therefore no sign that it's stable. In the other limit, if its carbon can also become graphite with no barrier, which may be too easy, the precursor alone first goes on depositing at 50 °C in rev-vdW-DF2. Only bare C atoms and chains become graphite, so any other fragments can jam the face, and delay that by over 100 K. Up to 400 °C the film is etched as CuI in only some functionals (375 to 400 °C in RPBE), so that may be their error. At 375 °C that gas's vapour pressure is about 1e-5 Pa in rev-vdW-DF2, 1e-8 Pa in r²SCAN+rVV10, 1e-5 Pa in optB88-vdW and 1e2 Pa in RPBE.", "rev-vdW-DF2": {"outcomes": {"50 °C": "unlimited growth", "75 °C": "growth; the deposit rises steeply with a longer dose of [Cu(iPr-amd)]2, to several layers", "100 to 300 °C": "unlimited growth", "325 to 650 °C": "unlimited growth, with solid C favoured"}, "°C": [100, 150, 200, 250, 300, 350, 400], "Cu in a cycle": [41, 100, 250, 1200, 4300, 12000, 21000], "Cu from the precursor alone, with no sink for its carbon": [5.0, 32, 250, 1200, 4300, 12000, 21000], "Cu from the precursor alone, if its residues can form solids, and its carbon graphite, with no barrier": [5.0, 32, 250, 1200, 4300, 12000, 21000], "atoms a nm² in a cycle with longer doses of [Cu(iPr-amd)]2": {"75 °C": {"times as long": [1, 10, 100], "Cu": [8.1, 45, 80]}}, "C left in broken ligands by its first dose": [4.0, 13, 1.1, 0.5, 0.12, 0.018, 0.015]}, "r²SCAN+rVV10": {"outcomes": {"50 °C": "self-limited growth, with solid CuI favoured", "75 °C": "unlimited growth, with solid CuI favoured", "100 to 275 °C": "unlimited growth", "300 to 650 °C": "unlimited growth, with solid C favoured"}, "°C": [100, 150, 200, 250, 300, 350, 400], "Cu in a cycle": [16, 700, 6000, 31000, 110000, 210000, 200000], "Cu from the precursor alone, with no sink for its carbon": [5.7, 550, 5900, 31000, 110000, 210000, 200000], "Cu from the precursor alone, if its residues can form solids, and its carbon graphite, with no barrier": [5.7, 550, 5900, 31000, 110000, 210000, 200000], "atoms a nm² in a cycle with longer doses of [Cu(iPr-amd)]2": {"50 °C": {"times as long": [1, 10, 100], "Cu": [4.1, 12, 71]}}, "C left in broken ligands by its first dose": [11, 10, 10, 10, 4.0, 2.3, 2.2]}, "optB88-vdW": {"outcomes": {"50 to 75 °C": "unlimited growth, with solid CuI favoured", "100 to 350 °C": "unlimited growth", "375 to 650 °C": "unlimited growth, with solid C favoured"}, "°C": [100, 150, 200, 250, 300, 350, 400], "Cu in a cycle": [15, 180, 440, 2200, 8400, 24000, 55000], "Cu from the precursor alone, with no sink for its carbon": [11, 61, 430, 2200, 8400, 24000, 55000], "Cu from the precursor alone, if its residues can form solids, and its carbon graphite, with no barrier": [11, 61, 430, 2200, 8400, 24000, 55000], "C left in broken ligands by its first dose": [2.7, 9.6, 1.2, 0.52, 0.43, 0.065, 0.022]}, "RPBE": {"outcomes": {"50 to 325 °C": "no growth of Cu", "350 to 650 °C": "etching"}, "°C": [100, 150, 200, 250, 300, 350, 400], "Cu in a cycle": [0, 0, 0, 0, -0.038, -0.29, -1.2], "Cu from the precursor alone, with no sink for its carbon": [0, 0, 0, 0, 0, 0, 0], "Cu from the precursor alone, if its residues can form solids, and its carbon graphite, with no barrier": [0, 0, 0, 0, 0, 0, 0], "C left in broken ligands by its first dose": [0, 0, 0, 0, 0.013, 0.092, 0.44], "at_325_°C_where_the_cycles_give_no_growth": {"left_on_each_nm2": {"I*": 3.2}}}, "rev-vdW-DF2, if every adsorbate crowds every other": {"50 to 350 °C": "no growth of Cu", "375 °C": "unlimited growth", "400 to 650 °C": "unlimited growth, with solid C favoured"}, "rev-vdW-DF2, if a metal atom can join or leave the film with one halogen, as at a kink": {"50 °C": "unlimited growth", "75 °C": "growth; the deposit rises steeply with a longer dose of [Cu(iPr-amd)]2, to several layers", "100 to 300 °C": "unlimited growth", "325 to 650 °C": "unlimited growth, with solid C favoured"}}, "one_simulated_cycle": {"about": "Cycle 35 of rev-vdW-DF2's simulation at 75 °C, on each nm². Only the largest amounts are given.", "doses": [{"dose": "[Cu(iPr-amd)]2", "gases_given_off_less_taken_up": {"HiPr-amd(g)": 4.3, "[Cu(iPr-amd)]2(g)": -4.1, "CH3CH(CH3)NC(CH3)NC(CH3)CH3(g)": 3.5, "I2(g)": 0.01}, "left_after_its_purge": {"I*": 7.1, "CH3CH(CH3)NC(CH3)NC(CH2)CH3*": 0.21, "CH3CH(CH3)NC(CH3)NC(CH2)CH2*": 0.12, "Cu(CH3CH(CH3)NC(CH3)NC(CH3)CH3)*": 0.11}}, {"dose": "CH3CH2I", "gases_given_off_less_taken_up": {"CH3CH2I(g)": -0.12, "C2H4(g)": 0.11, "CH3CH(CH3)NC(CH3)NC(CH3)CH3(g)": 0.1, "I2(g)": 0.024, "HiPr-amd(g)": 0.0053}, "left_after_its_purge": {"I*": 7.2, "CH3CH(CH3)NC(CH3)NC(CH2)CH3*": 0.11, "CH3CH(CH3)NC(CH3)NC(CH2)CH2*": 0.11, "Cu(CH3CH(CH3)NC(CH3)NC(CH3)CH3)*": 0.11}}, {"dose": "H2", "gases_given_off_less_taken_up": {"H2(g)": -0.31, "CH3CH(CH3)NC(CH3)NC(CH3)CH3(g)": 0.16, "HiPr-amd(g)": 0.11, "I2(g)": 0.023}, "left_after_its_purge": {"I*": 7.2, "Cu(CH3CH(CH3)NC(CH3)NC(CH3)CH3)*": 0.066, "H*": 0.063}}]}, "simulated_window_up_to_400_°C": {"rev-vdW-DF2": "none", "r²SCAN+rVV10": "none", "optB88-vdW": "none", "RPBE": "none", "agreement": "No functional has one.", "rev-vdW-DF2, if every adsorbate crowds every other": "none", "rev-vdW-DF2, if a metal atom can join or leave the film with one halogen, as at a kink": "none", "self-limited growth, without the window's other conditions": {"rev-vdW-DF2": "none", "r²SCAN+rVV10": "50 °C", "optB88-vdW": "none", "RPBE": "none"}}}